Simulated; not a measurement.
{"fragment": "CHOH", "formula": "CH2O", "face": "Ni₂Al₃(10-11)", "about": "Part of a network of reactions for the thermal atomic layer deposition of Ni2Al3 on itself. The slab was cut from the crystal at rev-vdW-DF2's lattice (a = 4.023, c = 4.895 Å), and is 8.5 Å thick, with its lowest 56% of atoms held and Al outermost. In rev-vdW-DF2 it had the lowest surface energy of 27 endings of 9 low-index faces that aren't polar, each in its smallest cell, at chemical potentials midway between those of the film's equilibria with its two neighbouring solids. In rev-vdW-DF2's tests of this slab with Cl, CO and an adatom, a finer k-mesh than the energies' moved an energy of adsorption by up to 0.01 eV (0.9%), a wider cell (where the site was the same) by 0.01 eV (0.9%), and more held layers by 0.04 eV (2.9%), where the percentages are of those energies' mean size.", "method": "Plane-wave PAW DFT. rev-vdW-DF2 made the structures and vibrations, from starts that learned potentials proposed, and r²SCAN+rVV10, optB88-vdW and RPBE are single points on those structures. optB88-vdW is close kin to rev-vdW-DF2, so their agreement shows little, and RPBE has no dispersion, so it binds large fragments too weakly. A star marks what is adsorbed. Each fragment is alone in its cell on a clean face, where a film that grows is crowded and rough. Energies are electronic, with no zero-point energy unless they say so. The slab is Al60Ni30, with its lowest 50 atoms held, in a cell of 1.21 nm² by 25 Å, with a dipole correction. Its k-mesh is 2×2 shifted for structures and 3×3 for energies, which are extrapolated from a Gaussian smearing of 0.2 eV. Each energy had a search for lower electronic states. rev-vdW-DF2's also tested for a magnet, and the other methods have spin only where it found one. Free molecules and solids were relaxed in rev-vdW-DF2 too, in cells and meshes of their own, and each method has one cutoff for them and the slab. Atoms count as bonded within 1.22 times the sum of their covalent radii plus 0.1 Å, and hollows of different stacking aren't told apart. Wavenumbers are with the slab held still, so by the reduced mass the stretch of a bond to one of its atoms is too low, by up to about half where that atom is much the lighter.", "search": "The learned potential PET-MAD relaxed 40 starts, which were made by docking it at random sites. It then tried 16 changes to the lowest. Another learned potential relaxed 96 more starts. DFT relaxed 4 of the proposed structures.", "known_errors": ["Against 9 binding energies of H, O and small molecules on Ru, Rh and Ir, derived from measurements, the mean absolute error was 0.33 eV (29% of the mean size) in rev-vdW-DF2, 0.49 (43%) in r²SCAN+rVV10, 0.33 (29%) in optB88-vdW and 0.29 (25%) in RPBE. In rev-vdW-DF2, all of them were too strong. RPBE's error is mostly that of NH₃ and two alkanes, which it binds too weakly or not at all. In rev-vdW-DF2, 7 differences between them of over 0.2 eV (0.61 on average) were 25% off, and 100% had the right sign. So rev-vdW-DF2 missed our pass mark (0.2 eV and 25%, with differences under 50% off and 85% right in sign). Trends between faces are barely tested. No measured case had a halogen, a precursor or a large ligand, or was on Mo or a compound.", "A random 75 early fragments were searched again, about three times as hard and from another seed. In rev-vdW-DF2 that found a state over 0.1 eV lower (3% of a mean formation energy) in 6 of them, by at most 0.8 eV. The larger ones among them had had about 50 to 65 starts on PET-MAD, where later ones have 112."], "formation_energy_eV": {"reaction": "CH4(g) + H2O(g) → CHOH* + 2 H2(g)", "rev-vdW-DF2": 1.02, "r²SCAN+rVV10": 1.17, "optB88-vdW": 0.9, "RPBE": 1.61, "range": "0.71 eV, 60% of their mean size (0.27 eV without RPBE)", "signs": "agree"}, "in_rev-vdW-DF2": {"bonded": "C to 2 Al; O to 1 Al", "bonds_to_the_slab_Å": {"C1–Al(s)": [2.02, 2.09], "O3–Al(s)": [2.01]}, "own_bonds_Å": {"C1–H2": 1.1, "C1–O3": 1.54, "O3–H4": 0.98}, "bader_charge_e": -1.51, "bader_charges_e": {"C1": -0.89, "H2": 0.02, "O3": -1.19, "H4": 0.55}, "work_function_eV": {"clean": 3.87, "with_it": 3.74}, "largest_move_of_a_slab_atom_Å": 0.59, "poses_and_their_eV_above_it_on_the_structures_mesh": [["C to 2 Al; O to 1 Al", 0.0], ["C to 2 Al; O to 1 Al", 0.09], ["C to 2 Al; O to 1 Al", 0.11], ["C to 2 Al; O to 1 Al", 0.19]], "structure_Å": "C1 0.00 0.00 1.65; H2 -0.02 0.48 2.65; O3 0.76 -1.33 1.88; H4 0.21 -1.94 2.41; Al(s) -1.61 -0.06 0.32; Al(s) 0.97 0.85 0.09; Al(s) 1.38 -2.11 0.14"}, "run_times": ["a search for a fragment's poses with the learned potential PET-MAD (94 atoms): 197 s on 16 vCPUs (AMD EPYC).", "relaxations with a learned potential, and not DFT (94 atoms): 9 s on one shared H100.", "rev-vdW-DF2 relaxation of a slab, 5 runs (90 to 94 atoms): 31 to 164 s each on 16 vCPUs (AMD EPYC, Intel Xeon).", "rev-vdW-DF2 single point on a slab, with a search for lower electronic states, 3 runs (90 to 94 atoms): 43 to 650 s each on 16 vCPUs (Intel Xeon).", "r²SCAN+rVV10 single point on a slab, with a search for lower electronic states, 2 runs (90 to 94 atoms): 135 to 280 s each on 16 vCPUs (AMD EPYC, Intel Xeon).", "optB88-vdW single point on a slab, with a search for lower electronic states, 2 runs (90 to 94 atoms): 32 to 59 s each on 16 vCPUs (AMD EPYC).", "RPBE single point on a slab, with a search for lower electronic states, 2 runs (90 to 94 atoms): 41 to 42 s each on 16 vCPUs (AMD EPYC, Intel Xeon).", "rev-vdW-DF2 force constants of an adsorbate by finite differences in the DFT code (94 atoms): 1,140 s on 16 vCPUs (Intel Xeon)."]}